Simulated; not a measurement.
{"what": "Modifying a surface, as before an etch: added H, on bare Ir(100)", "coverage": "12 H atoms in the cell, which is 10.2 per nm², or 3/4 for each (1×1) cell of the unreconstructed face", "series": "The coverage changes, through 1, 4, 8, 12, 16, 24 and 32 in the cell.", "method": "Plane-wave PAW DFT in our DFT code, with a smooth cutoff centred on 570 eV, a Γ-centred 3×3 mesh, a dipole correction, and Gaussian smearing of 0.2 eV, extrapolated to zero. Slabs and gases were relaxed in r²SCAN+rVV10. RPBE and rev-vdW-DF2 are single points on the r²SCAN+rVV10 structures and lattice, and of those only rev-vdW-DF2 has dispersion. The cell keeps the untreated lattice, so a modified layer can be strained. Energies have no zero-point, thermal or spin–orbit terms, and none is a barrier. Each slab's energy had a search for lower electronic states, spin-polarised ones included. Each gas is the lowest of a few shapes, in each functional's own lowest spin, which needn't be the measured ground state.", "starting_surface": "Ir₈₀, over 117.6 Å². The slab was cut from the bulk crystal, with 5 atomic layers. The lowest 2 are held at the bulk's places. It lacks any reconstruction that needs a larger cell or another number of atoms, which the real clean face can have.", "search": "Basin hopping with short anneals, on the learned potentials PET-MAD-XS and PET-MAD-S (1.6), which have no spin, tried 20,348 structures, with the added atoms on the surface, in its bonds and beneath it. The lowest structures with other added elements were also tried here, first on a learned potential. The surface's own atoms could move, but none was added or lost. A structure didn't count if a molecule had come off (but for a hydride that hydrogen bonds hold), if two like added atoms had bonded, if one lay among the held atoms, or if it stood over 6 Å above the starting top. DFT calculated 16 of them and relaxed 9, with PET-MAD-S choosing the optimiser's steps. DFT ranked them without spin, apart from the few that had a search for lower states. The lowest in this cell needn't be the real surface's form, nor one that it can reach.", "known_errors": "This kind's check against measurements passed for structures, and missed for energies and levels. In r²SCAN+rVV10, 25 bond lengths of adatoms on metals, Si and Ge were off by a mean 1.3% (0.03 Å), and the commonest site was right in all 30 layers, though for I on Ni(100) the lowest structure was a rebuilt one, and not the measured overlayer. It overbound H, O, Cl and I on metals by a mean 12% of the bond to the free atom (0.41 eV in 14 cases, against a mark of 8%), and by 28% in the four with a halogen. On those 14, rev-vdW-DF2 erred by 12% and RPBE by 5%. They take the lowest calculated coverage, which can be below the measured one. In r²SCAN+rVV10, eight changes of a work function, ionisation energy or electron affinity were off by a mean 38% (0.51 eV, against a mark of 25%), and 11 of 12 measured signs were right. The largest error was 87% (2.6 eV), for O on diamond, where the search found a rebuilt layer that the real surface needn't have. Against nine measured enthalpies of reactions among main-group gases, the bare electronic energies were off by a mean 2% (0.16 eV) in r²SCAN+rVV10, 8% in RPBE, 5% in rev-vdW-DF2 and 2% in HSE06. Against four of tungsten's fluorides, which also lack spin–orbit coupling, r²SCAN+rVV10 overbound by a mean 7% (0.9 eV). Removal energies haven't been checked against measurements, and aren't etch rates. They can jump by several eV between coverages, with how well the hole heals. Of about 1,600 whose remaining atoms another calculation also reached, a fifth were over 10% lower with the rest in its lowest known form. RPBE's removal energies can be far below the others'. In one test each on Si, TiN and HfO₂, relaxing the slabs in RPBE at its own volume raised them by 1, 5 and 19% (up to 0.65 eV), which closed under a fifth of that difference. A second search, twice as hard and from another seed, ended over 0.05 eV a cell above or below the first in 3 of 78 plain overlayers, and in 33 of 76 rebuilt layers. Those 33 differed by a median 3% of the mean reaction energy (0.04 eV), and four by over 10%. On the same structures and one k-point, VASP differed from our DFT code by a mean 0.7% in both 173 reaction energies (0.01 eV) and 100 removal energies (0.03 eV).", "lowest_structure_in_r²SCAN+rVV10": "The added atoms lie on the surface, and break none of its back bonds.", "reaction_energies_eV (negative is downhill)": [{"reaction": "1/2 H₂(g) → H(surface)", "mean_from_the_starting_surface": {"r²SCAN+rVV10": -0.82, "RPBE": -0.52, "rev-vdW-DF2": -0.66}, "methods_on_its_sign": "they agree", "mean_from_8_to_12_in_the_cell": {"r²SCAN+rVV10": -0.82, "RPBE": -0.52, "rev-vdW-DF2": -0.66}}, {"reaction": "H(g) → H(surface)", "mean_from_the_starting_surface": {"r²SCAN+rVV10": -3.15, "RPBE": -2.81, "rev-vdW-DF2": -3.09}, "methods_on_its_sign": "they agree"}], "taking_off_an_atom": {"about": "The energy to take one atom of the surface into the gas, alone or with ligands from within 5 Å. PET-MAD-S ranked up to 12 unlike atoms that have enough within that reach, mostly with only their own and the nearest others, and DFT relaxed what the easiest of those left behind. That had no further search, so each value is an upper bound on its reaction's energy in this cell. A lone atom was taken from a modified site. Bonds and moves are net changes, since a like atom can drop into the hole. Only these products were tried.", "from_this_surface": [{"leaves_as": "Ir(g)", "its_unpaired_electrons_in_r²SCAN+rVV10": 3, "energy_eV": {"r²SCAN+rVV10": 8.25, "RPBE": 6.98, "rev-vdW-DF2": 8.37}, "methods_on_the_sign": "they agree", "bonds_cut": {"Ir–Ir": 8, "Ir–H": 1}, "net_bonds_gained_by_the_rest": {"Ir–H": 1}, "atoms_tried": 2, "largest_move_of_the_rest_Å": 2.7}], "from_the_starting_surface": [{"leaves_as": "Ir(g)", "its_unpaired_electrons_in_r²SCAN+rVV10": 3, "energy_eV": {"r²SCAN+rVV10": 8.32, "RPBE": 7.08, "rev-vdW-DF2": 8.44}, "methods_on_the_sign": "they agree", "bonds_cut": {"Ir–Ir": 8}, "atoms_tried": 1, "largest_move_of_the_rest_Å": 0.06}]}, "the_modified_layer": {"about": "All in r²SCAN+rVV10, as means over each group. For the surface's own atoms, two numbers are the values before and after the modification. Bonds are judged by distance. A back bond joins two of the starting surface's atoms, other than H and terminal groups, and counts as broken once it's 25% longer or another atom has gone into it. ICOHP (more negative for a stronger covalent bond, and not a bond energy) and the bond order ICOBI come from our DFT code's own, still provisional projection, and compare only between bonds of the same elements. Bader's charges are left out where their basins are in doubt. Löwdin's depend on the projection, and show only trends.", "added_atoms": [{"atoms": "12 H, bonded to 2 Ir", "height_over_those_Å": 1.16, "Bader_charge_e": -0.14, "Löwdin_charge_e": -0.15, "H–Ir": {"length_Å": 1.787, "ICOHP_eV": -2.23, "ICOBI": 0.32}}], "lowest_and_highest_added_atom_over_the_starting_top_Å": [1.17, 1.21], "mean_distance_to_the_nearest_like_added_atom_Å": {"H": 2.71}, "the_surface's_atoms": [{"atoms": "8 Ir, bonded to 1 H of the added atoms", "rise_Å": 0.02, "Bader_charge_e": [-0.06, 0.05], "change_of_Löwdin_charge_e": 0.09, "back_bonds_an_atom": {"before": 8.0, "kept": 8.0}, "kept_back_bonds": {"to": "Ir", "length_Å": [2.673, 2.679], "ICOHP_eV": [-1.62, -1.52], "ICOBI": [0.297, 0.273]}}, {"atoms": "8 Ir, bonded to 2 H of the added atoms", "rise_Å": 0.04, "Bader_charge_e": [-0.06, 0.1], "change_of_Löwdin_charge_e": 0.15, "back_bonds_an_atom": {"before": 8.0, "kept": 8.0}, "kept_back_bonds": {"to": "Ir", "length_Å": [2.673, 2.689], "ICOHP_eV": [-1.62, -1.45], "ICOBI": [0.297, 0.248]}}], "broken_back_bonds_in_the_cell": 0}, "levels_eV": {"work_function_before_and_after": {"r²SCAN+rVV10": [5.73, 5.65], "RPBE": [5.4, 5.35], "rev-vdW-DF2": [5.8, 5.69]}, "its_change": {"r²SCAN+rVV10": -0.09, "RPBE": -0.05, "rev-vdW-DF2": -0.12}}, "other_structures": {"others_that_r²SCAN+rVV10_relaxed_to_within_0.01_to_0.2_eV_a_cell": 4, "some_with_other_sites_or_bonds (which needn't be the next lowest)": [{"r²SCAN+rVV10_energy_above_this_one_eV_a_cell": 1.52, "added_atoms": "12 H bonded to 2 Ir. Broken bonds of the surface's own: 8. New ones: 8."}]}, "structure": {"about": "Relaxed in r²SCAN+rVV10, in Cartesian Å, and without its 32 deepest atoms.", "cell": [[10.844, 0.0, 0.0], [0.0, 10.844, 0.0], [0.0, 0.0, 27.0]], "added": ["H 5.42 9.49 10.80", "H 0.00 9.49 10.80", "H 0.00 4.07 10.80", "H 5.42 4.07 10.80", "H 2.71 4.07 10.79", "H 2.71 9.49 10.79", "H 8.13 9.49 10.79", "H 8.13 4.07 10.79", "H 2.71 1.36 10.76", "H 8.13 6.78 10.76", "H 8.13 1.36 10.76", "H 2.71 6.78 10.76"], "others": ["Ir 4.07 4.07 9.63", "Ir 9.49 9.49 9.63", "Ir 9.49 4.07 9.63", "Ir 4.07 9.49 9.63", "Ir 1.35 4.07 9.63", "Ir 6.78 9.49 9.63", "Ir 6.78 4.07 9.63", "Ir 1.35 9.49 9.63", "Ir 6.77 1.36 9.60", "Ir 9.49 6.78 9.60", "Ir 9.49 1.36 9.60", "Ir 1.35 6.78 9.60", "Ir 4.07 6.78 9.60", "Ir 4.07 1.36 9.60", "Ir 6.77 6.78 9.60", "Ir 1.35 1.36 9.60", "Ir 5.42 2.71 7.78", "Ir 10.84 8.13 7.78", "Ir 10.84 2.71 7.78", "Ir 5.42 5.42 7.78", "Ir 5.42 8.13 7.78", "Ir 5.42 10.84 7.78", "Ir 0.00 5.42 7.78", "Ir 0.00 10.84 7.78", "Ir 8.13 0.01 7.77", "Ir 2.71 5.43 7.77", "Ir 2.71 0.01 7.77", "Ir 2.71 2.71 7.77", "Ir 8.13 5.43 7.77", "Ir 8.13 8.13 7.77", "Ir 8.13 2.71 7.77", "Ir 2.71 8.13 7.77", "Ir 4.06 9.49 5.84", "Ir 6.78 4.07 5.84", "Ir 6.78 9.49 5.84", "Ir 9.48 4.07 5.84", "Ir 1.36 4.07 5.84", "Ir 1.36 9.49 5.84", "Ir 4.06 4.07 5.84", "Ir 9.48 9.49 5.84", "Ir 4.07 6.78 5.83", "Ir 4.07 1.36 5.83", "Ir 6.77 6.78 5.83", "Ir 6.77 1.36 5.83", "Ir 9.49 6.78 5.83", "Ir 9.49 1.36 5.83", "Ir 1.35 6.78 5.83", "Ir 1.35 1.36 5.83"]}, "run_times": ["r²SCAN+rVV10 relaxation of the starting surface in our DFT code, with other functionals' single points (80 atoms): 6,289 s on 16 vCPUs (Intel Xeon).", "r²SCAN+rVV10 relaxations of a gas in our DFT code, with other functionals' single points, 3 runs (1 to 2 atoms): 29 to 1,211 s each on 8 vCPUs (AMD EPYC).", "relaxations with the treatment undone, on the learned potential PET-MAD-S (1.6): 18 s on 32 vCPUs (AMD EPYC 9755).", "r²SCAN+rVV10 relaxations of the surfaces that products leave behind, in our DFT code, with other functionals' single points, 2 runs (79 to 91 atoms): 1,375 to 2,755 s each on 32 vCPUs (AMD EPYC, Intel Xeon).", "basin hopping on the learned potentials PET-MAD-XS and PET-MAD-S (1.6), 2 runs (92 atoms): 1,734 to 1,912 s each on 16 vCPUs (AMD EPYC, Intel Xeon).", "r²SCAN+rVV10 relaxations of a coverage's candidates in our DFT code, with other functionals' single points (92 atoms): 3,044 s on 32 vCPUs (AMD EPYC).", "relaxations with a learned potential, and not DFT (92 atoms): 1 s on one shared H100."]}